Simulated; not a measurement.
{"formula": "CuSc5Se8", "space_group": "F-43m", "property": "core-level shift in X-ray photoemission", "of": {"line": "Se 3d", "reference": "2H-NbSe₂, in space group 194"}, "method": {"name": "r²SCAN without spin–orbit coupling, with a core electron taken out of one atom in a supercell of 56 atoms, and the valence electrons relaxed (ΔSCF). Our own script subtracts the reference crystal's result", "program": "VASP 6.6.1, with our DFT code and pydefect 0.10.1 for a charged supercell's images", "known_error": "In our tests on 31 lines of mostly covalent crystals with a gap and no oxygen or halogen, it missed the measured shifts by 0.3 eV on average, usually too high, and by about 0.9 in diamond, AlN and ZnS, while in ionic oxides most shifts were about 1 eV too high."}, "notes": ["The hole leaves the supercell charged. The screening part includes a correction of +0.23 eV for its periodic images, with the electrons' permittivity of 8.1 that our DFT code gives in r²SCAN.", "Counted from the valence band's top, as the known error's measurements of such crystals are too, a shift tells as much of that top as of the atom's charge. Counted from the Fermi level, as most spectra are, the line would lie higher by up to that top's real distance from the conduction band. The top is r²SCAN's, whose error differs between kinds of state, so a small shift between two crystals with unlike tops may be the functional's.", "The sites of Se are numbered as the structure lists them, and a value without a site is the mean over its atoms.", "A positive shift is a higher binding energy than the reference's. The initial-state part is from the level's depth in the ground state, and the screening part is positive where the hole is screened less well than in the reference. Satellites, vibrations and surfaces are left out.", "The level's depth is from the crystal's own cell, and the screening part from two runs of the supercell with the same settings, with the hole and without. There the hole's atom is a species of its own, and the others may have softer PAW files.", "The reference was calculated at its measured structure.", "The remaining notes are on the crystal's structure and ground state.", "r²SCAN puts Cu's and Ag's filled d levels too high, so such a compound's gap is typically 0.6 to 1.1 eV too narrow, and can close."], "structure": {"cell": {"a": 11.087}, "sites": [["Cu", "4a", 0, 0, 0], ["Sc", "4c", 0.25, 0.25, 0.25], ["Sc", "16e", 0.6307, 0.6307, 0.6307], ["Se", "16e", 0.3832, 0.3832, 0.3832], ["Se", "16e", 0.8719, 0.8719, 0.8719]], "relaxed_in": "r²SCAN", "starting_structure": "a calculated one from the Alexandria database"}, "values": {"binding_energy_from_the_valence_band_top_eV": 53.27, "binding_energy_shift_eV": 0.17, "initial_state_part_eV": -0.54, "screening_part_eV": 0.71, "binding_energy_from_the_valence_band_top_by_site_eV": {"Se1": 53.39, "Se2": 53.16}, "binding_energy_shift_by_site_eV": {"Se1": 0.29, "Se2": 0.06}, "initial_state_part_by_site_eV": {"Se1": -0.46, "Se2": -0.62}, "screening_part_by_site_eV": {"Se1": 0.75, "Se2": 0.67}, "counted_from": "the valence band's top", "reference_counted_from": "the Fermi level"}, "ground_state": {"method": "r²SCAN", "program": "our DFT code", "energy_above_hull_meV_per_atom": 49, "magnetic_order": "none"}, "run_times": {"this_property": ["Our DFT code, r²SCAN DFPT permittivity and Born charges with their ground state (14 atoms, 5×5×5 k-mesh, further k-points of its own for the field's response): 21 s on 16 vCPUs (Intel Xeon).", "pydefect, image-charge correction: 2 s on 4 vCPUs (AMD EPYC).", "Its runs, timed or not, include those on its reference."]}}